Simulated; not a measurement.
{"formula": "Ba3Sr3Ca8", "space_group": "C2/m", "property": "Bader charges", "method": {"name": "r²SCAN, with Bader's analysis of the density", "program": "our DFT code", "known_error": "In our tests on over 100 crystals, our DFT code's and VASP's mean charges of an element differed by 0.01 e in the median, and by about 0.3 e at most, in perchlorates, where our DFT code's match a calculation with all the electrons."}, "notes": ["Sites are numbered by element in the order of the structure's list, and are given only where an element's atoms differ by 0.05 e or more.", "A Bader charge is not an oxidation state: in a salt it's usually smaller, and in an alloy it also counts how the atoms share the space.", "Our own script averages the atoms' charges, and gives any maximum of the density on a bond between two like atoms of a non-metal or metalloid to those atoms.", "Electrons between the atoms, as in an electride, count as an atom's unless the density has a maximum there."], "caution": "The crystal's structure or ground state is in some doubt; see the notes after the results.", "structure": {"cell": {"a": 24.952, "b": 4.438, "c": 14.805, "beta": 120.06}, "sites": [["Ba", "2a", 0, 0, 0], ["Ba", "4i", 0.0765, 0, 0.3445], ["Sr", "2d", 0, 0.5, 0.5], ["Sr", "4i", 0.4085, 0, 0.1392], ["Ca", "4i", 0.1498, 0, 0.697], ["Ca", "4i", 0.2284, 0, 0.0842], ["Ca", "4i", 0.2814, 0, 0.43], ["Ca", "4i", 0.3388, 0, 0.7879]], "relaxed_in": "r²SCAN", "starting_structure": "a calculated one from the Alexandria database"}, "values": {"mean_charges_e": {"Ba": 0.46, "Sr": 0.32, "Ca": -0.23}, "charges_of_unlike_sites_e": {"Sr1": 0.38, "Sr2": 0.28, "Ca1": -0.14, "Ca2": -0.48, "Ca3": 0.11, "Ca4": -0.41}, "mean_basin_volumes_Å3": {"Ba": 50.3, "Sr": 48.1, "Ca": 50.6}, "electrons_outside_the_atoms_per_formula_unit": 0.49}, "ground_state": {"method": "r²SCAN", "program": "our DFT code", "energy_above_hull_meV_per_atom": 20, "magnetic_order": "ferromagnetic", "kind_of_order_is_decided_in_this_method": false}, "notes_on_the_results": {"notes": ["The density has maxima away from the nuclei, whose 0.49 electrons per formula unit belong to no atom.", "The remaining notes are on the crystal's structure and ground state.", "The crystal's relaxation moved far from the starting structure.", "The magnetic order is undecided, since no order with opposed spins was tried. DFT often gives a metal weak moments that the real one lacks, so this one's may not be real."]}, "run_times": {"this_property": ["Our DFT code, r²SCAN single point with Bader charges, 2 runs (14 atoms, 144 k-points, spin-polarised): 5.6 to 35 min each on 16 vCPUs (AMD EPYC)."]}}